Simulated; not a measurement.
{"formula": "Ca2Rh2InSn3", "space_group": "Cm", "property": "plasma frequency and Fermi velocity", "method": {"name": "r²SCAN", "program": "The DFT code and BoltzTraP2 26.3.1", "known_error": "In our tests on 28 metals, its plasma frequencies missed the measured ones by 13% in the median and were mostly too high, most of all in the magnets Fe and FeSn, at 1.7 and 2.6 times the measured."}, "notes": ["BoltzTraP2 interpolated the bands from 6656 irreducible k-points. The sums over the Fermi surface are at 300 K, without spin–orbit coupling. The plasma frequency is Drude's, unscreened. All electrons are taken to have one mean free path λ, which isn't calculated. Correlations that make electrons heavier are left out."], "structure": {"cell": {"a": 10.785, "b": 4.384, "c": 7.516, "beta": 90.39}, "sites": [["Ca", "2a", 0, 0, 0], ["Ca", "2a", 0.1323, 0, 0.5016], ["Rh", "2a", 0.2761, 0, 0.9974], ["Rh", "2a", 0.8542, 0, 0.5091], ["In", "2a", 0.4218, 0, 0.2998], ["Sn", "2a", 0.4201, 0, 0.7011], ["Sn", "2a", 0.7103, 0, 0.8023], ["Sn", "2a", 0.7161, 0, 0.2051]], "relaxed_in": "r²SCAN", "starting_structure": "a calculated one from the Open Quantum Materials Database"}, "values": {"plasma_frequency_eV": 4.3, "rms_fermi_velocity_1e5_m_per_s": 6.31, "resistivity_times_mean_free_path_1e-16_ohm_m2": 17.6, "lowest_plasma_frequency_eV": 3.72, "highest_plasma_frequency_eV": 5.06, "resistivity_times_mean_free_path_along_best_axis_1e-16_ohm_m2": 13.5, "resistivity_times_mean_free_path_along_worst_axis_1e-16_ohm_m2": 21.6}, "ground_state": {"method": "r²SCAN", "program": "dft", "energy_above_hull_meV_per_atom": 0, "magnetic_order": "none"}, "notes_on_the_results": {"notes": ["The plasma frequency is 5.06 eV along b, 4.00 at 2° from the normal to the ab plane and 3.72 at 2° from a, with a root mean square of 4.30. On their own k-mesh, these sums have 0.39 states per eV and atom at the Fermi level.", "The resistivity times λ is 13.5 × 10⁻¹⁶ Ω m² along b, 20.0 at 6° from c and 21.6 at 6° from the normal to the bc plane, with a harmonic mean of 17.6."]}, "run_times": {"this_property": ["r²SCAN single point with band energies, 13 runs (8 atoms, 240 k-points): from 15 s (bands at 124 k-points) to 77 s (bands at 1,124 k-points) on 16 vCPUs (AMD EPYC), summing to 9.1 min.", "BoltzTraP2, band interpolation and Boltzmann transport, 4 runs (8 atoms, 6 bands): from 5 s (124 irreducible k-points) to 25 s (2,248 irreducible k-points) on 4 vCPUs (AMD EPYC), summing to 45 s.", "BoltzTraP2, band interpolation and Boltzmann transport (8 atoms, 6 bands, 6,656 irreducible k-points): 1.8 min on 32 vCPUs (Intel Xeon).", "Together these used 3.4 vCPU-hours."]}}